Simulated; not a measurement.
{"film": "amorphous Al₃O₃N", "guest": "Hf", "method": "Plane-wave PAW DFT in our DFT code, at Γ, in fixed periodic cells with one added atom of the guest. Many starts were proposed by a learned potential, and r²SCAN found every structure here, with a cutoff of 330 eV, coarse grids and a held total spin. Energies are single points at those structures, with a free spin and the program's search for lower electronic states, in r²SCAN, r²SCAN+rVV10 and PBEsol at 570 eV, and in HSE06 and DD-PBE0 at 510 eV. (The cutoffs are smooth, and the program's warnings quote their upper ends, 10% higher.) Another method may prefer another site, spin or path than r²SCAN's. DD-PBE0 is PBE0 with 1/ε∞ of exact exchange, here 0.31. A full shell with a wide gap was tested for a magnetic state only in r²SCAN. There is no spin–orbit coupling, and no thermal or zero-point term. A cell's highest filled and lowest empty Kohn–Sham levels are given where they lie at the guest, shifted for its images, which can put them outside the gap.", "cells": "The film is modelled by 6 periodic cells, with no surface, which were chosen from 12 for a low energy and a wide gap. First the learned potential PET-MAD-S 1.6 quenched them from the melt at a median rate of about 60 K/ps, with springs to keep hot anions from pairing. r²SCAN, in an earlier build of our DFT code, then aged each by keeping whichever of over 100 local disturbances lowered it, and r²SCAN+rVV10 relaxed it to zero stress. This record uses 2 of them.", "check_against_measurements": "We found no measured energy of solution or charge level to check these against. Ten ions' bonds in silica, two silicate glasses and As₂Se₃ were a mean of 3.7% from those in X-ray absorption, and mostly too long, which missed our mark of 3%. The measured ions have compensating charges nearby, which these lack, and six are in a glass of another composition.", "known_errors": "Cells scatter by a median 0.14 eV, and in 10 trials another seed's first search moved the stablest energy by a mean of 0.15 eV (each about 6% of a typical one), and at worst by 0.65 eV. In cells four times as large, 9 energies at charge +1 moved by a mean of 0.02 eV (about 1%), 16 at +2 by 0.10 eV (2%), and 10 at higher charges by 0.25 eV (5%), and at worst by 0.53 eV. About a tenth of charged sites have a potential that is centred away from the guest, and can be further off. VASP's r²SCAN, at the same structures, differed from 21 energies of solution by a mean of 0.04 eV (1.5%). A search twice as hard found a site over 0.1 eV lower for 16 of 81 charges, and ended that much higher for 3. Real films have rarer and deeper sites, and other defects, than a few small cells do, and their density may differ.", "film_alone": {"atoms_in_a_cell": {"Al": 48, "N": 16, "O": 48}, "density_g_per_cm3": 3.19, "r²SCAN_permittivity_at_Γ_as_a_median_of_three_cells": {"static": 8.93, "optical": 3.19}, "gap_at_Γ_eV": {"r²SCAN": 3.8, "r²SCAN+rVV10": 3.74, "PBEsol": 3.14, "HSE06": 4.7, "DD-PBE0": 5.99}}, "definitions": "An energy of solution is that of moving one atom from its own crystal (hcp Hf, relaxed in each semilocal method on a dense mesh), or from the vacuum, to the lowest site found in a cell. Any electrons go to or from the middle of that method's gap. A real contact sets another Fermi level, and each eV higher adds the charge × 1 eV, so a negative energy needn't mean that the metal dissolves. A charge is the whole cell's, and needn't be the guest's oxidation state. Its images are corrected by Kumagai and Oba's scheme. Charges from 0 to +4 were tried. A learned potential relaxed over 100 starts in a cell, in its voids and its bonds, and at each charge r²SCAN relaxed the lowest few and some others. The guest replaces no atom, so a slow reaction with the film could end lower. A charge has values only if r²SCAN leaves no loose electron, hole or spin in the film in at least half of the cells, though the film's own bonds may take up or give a pair of electrons. A level under 0 or over the gap lies in a band. Two of the film's atoms count as bonded up to 0.33 Å over their covalent radii's sum, unless both are Si, Ge, B or P and they share two or more N, O or C neighbours. A bond is listed as broken or made only if their distance also changes by over 0.5 Å, and a metal's contacts with metals, Si or Ge aren't listed.", "stablest_charge_at_mid-gap": {"r²SCAN": "+4", "r²SCAN+rVV10": "+4", "PBEsol": "+4", "HSE06": "+4", "DD-PBE0": "+4"}, "its_mean_energy_of_solution_eV": {"from_its_crystal": {"r²SCAN": -0.7, "r²SCAN+rVV10": -0.98, "PBEsol": -1.12}, "from_the_free_atom": {"r²SCAN": -7.06, "r²SCAN+rVV10": -7.67, "PBEsol": -8.18, "HSE06": -7.75, "DD-PBE0": -8.15}}, "references'_moments_μB": {"the_free_atom": 2.0}, "mean_charge_levels_over_the_valence_edge_eV": {"r²SCAN": {"+4/+2": 2.26, "+2/0": 2.98}, "r²SCAN+rVV10": {"+4/+2": 2.23, "+2/0": 2.97}, "PBEsol": {"+4/+2": 1.92, "+2/0": 2.64}, "HSE06": {"+4/+2": 3.0, "+2/0": 3.65}, "DD-PBE0": {"+4/+2": 3.75, "+2/0": 4.39}}, "methods_agree_on": {"the_stablest_charge": true, "the_sign_from_its_crystal": true, "the_sign_from_the_free_atom": true}, "by_charge": {"0": {"mean_from_its_crystal_eV": {"r²SCAN": 2.17, "r²SCAN+rVV10": 1.92, "PBEsol": 1.71}, "mean_from_the_free_atom_eV": {"r²SCAN": -4.2, "r²SCAN+rVV10": -4.76, "PBEsol": -5.35, "HSE06": -3.86, "DD-PBE0": -3.86}, "r²SCAN_lowest_sites": {"cell 1": {"from_its_crystal_eV": 2.38, "film's_bonds_changed": {"broken": {"Al–O": 4, "Al–N": 2}, "made": {"Al–O": 3}}, "neighbours_Å": "O 1.95, N 2.19, N 2.34, O 2.36, O 2.58, Al 2.68, Al 2.77, Al 3.48", "guest's_Bader_charge_e": 1.74, "cell's_moment_μB": 0.0, "guest's_Hirshfeld_moment_μB": 0.05, "highest_filled_level": {"over_the_film's_valence_edge_eV": 2.99, "share_on_the_guest": 0.3}, "atoms_within_3.6_Å_of_the_guest_xyz": "O 0.72 0.21 1.80; N -1.54 1.52 0.32; N 1.98 -0.43 -1.16; O 0.99 2.06 -0.56; O -0.44 0.29 -2.53; Al 0.63 -2.41 0.98; Al -1.96 -1.95 -0.14; Al 2.55 1.24 -0.91; Al -0.77 2.86 -0.62; Al 1.22 -0.57 -2.75; Al -1.72 1.76 2.14; Al 2.18 1.04 2.24; O -0.63 -2.43 2.19; O 2.46 -2.03 1.20; Al -2.04 -1.41 2.44; O 3.23 1.14 0.72; Al -2.30 -0.13 -2.67; Al 3.05 -1.73 -0.47"}, "cell 2": {"from_its_crystal_eV": 1.94, "film's_bonds_changed": {"broken": {"Al–O": 8}, "made": {"Al–O": 8}}, "neighbours_Å": "O 2.07, O 2.14, O 2.22, O 2.25, N 2.29, O 2.29, O 2.33", "cell's_moment_μB": 0, "atoms_within_3.6_Å_of_the_guest_xyz": "O -1.59 -0.05 1.31; O 1.27 0.08 1.72; O -0.91 2.02 0.12; O 1.53 1.43 -0.82; N 0.22 -2.13 0.82; O 0.90 -1.29 -1.67; O -1.81 -0.85 -1.21; Al 0.04 2.23 -1.42; Al 1.82 -2.22 -0.40; Al -1.38 -1.73 1.92; Al -1.18 0.17 -2.68; Al -3.05 -0.40 0.27; O 3.13 -0.91 -0.48; Al 1.28 -1.67 2.56; Al 2.94 0.57 -1.44; Al -2.06 -2.68 -0.93; Al 1.44 1.30 2.97"}}}, "+1": {"mean_from_its_crystal_eV": {"r²SCAN": 1.28, "r²SCAN+rVV10": 1.02, "PBEsol": 0.91}, "mean_from_the_free_atom_eV": {"r²SCAN": -5.08, "r²SCAN+rVV10": -5.66, "PBEsol": -6.15, "HSE06": -4.92, "DD-PBE0": -5.01}, "r²SCAN_lowest_sites": {"cell 1": {"from_its_crystal_eV": 1.02, "charge_correction_in_that_eV": 0.19, "film's_bonds_changed": {"broken": {"Al–O": 4, "Al–N": 2}, "made": {"Al–O": 3}}, "neighbours_Å": "O 1.94, N 2.13, N 2.28, O 2.29, O 2.51, Al 2.75, Al 2.88", "guest's_Bader_charge_e": 1.95, "cell's_moment_μB": 1.0, "guest's_Hirshfeld_moment_μB": 0.45, "highest_filled_level": {"over_the_film's_valence_edge_eV": 2.02, "share_on_the_guest": 0.36}, "lowest_empty_level": {"over_the_film's_valence_edge_eV": 3.5, "share_on_the_guest": 0.32}, "atoms_within_3.6_Å_of_the_guest_xyz": "O 0.72 0.10 1.80; N -1.55 1.42 0.37; N 1.94 -0.50 -1.10; O 0.98 2.00 -0.52; O -0.44 0.23 -2.46; Al 0.61 -2.44 1.11; Al -1.94 -2.13 -0.08; Al 2.54 1.18 -0.87; Al -0.81 2.82 -0.57; Al 1.20 -0.64 -2.71; Al -1.74 1.70 2.21; Al 2.17 0.96 2.29; O -0.74 -2.45 2.19; O 2.42 -2.06 1.25; O 3.22 1.07 0.76; Al -2.31 -0.20 -2.62; Al 3.05 -1.78 -0.41"}, "cell 2": {"from_its_crystal_eV": 1.55, "charge_correction_in_that_eV": 0.3, "film's_bonds_changed": {"broken": {"Al–O": 6}, "made": {"Al–O": 5}}, "neighbours_Å": "O 2.01, O 2.10, O 2.12, O 2.19, N 2.46, O 3.01", "cell's_moment_μB": 1.0, "guest's_Hirshfeld_moment_μB": 0.55, "highest_filled_level": {"over_the_film's_valence_edge_eV": 2.36, "share_on_the_guest": 0.43}, "atoms_within_3.6_Å_of_the_guest_xyz": "O -1.81 -0.35 0.80; O 1.33 -0.41 1.57; O 1.23 1.14 -1.29; O -1.26 1.71 -0.51; N 0.01 -2.45 0.26; Al -0.29 1.77 -2.04; Al -1.64 -2.06 1.36; O 2.53 -1.26 -1.02; Al 1.19 1.07 2.55; Al 1.01 -2.16 1.85; O -2.19 -1.19 -1.86; Al 1.26 -2.58 -1.20; Al 2.63 0.27 -1.97; Al -3.24 -0.67 -0.36; O -0.64 -1.71 2.79; Al -2.22 2.58 0.71; Al -1.41 -0.25 -3.23; O 0.34 -2.28 -2.69"}}}, "+2": {"mean_from_its_crystal_eV": {"r²SCAN": 0.01, "r²SCAN+rVV10": -0.27, "PBEsol": -0.42}, "mean_from_the_free_atom_eV": {"r²SCAN": -6.35, "r²SCAN+rVV10": -6.95, "PBEsol": -7.48, "HSE06": -6.46, "DD-PBE0": -6.64}, "r²SCAN_lowest_sites": {"cell 1": {"from_its_crystal_eV": 0.02, "charge_correction_in_that_eV": 0.57, "film's_bonds_changed": {"broken": {"Al–N": 3, "Al–O": 3}, "made": {"Al–O": 2, "Al–N": 1}}, "neighbours_Å": "O 2.00, N 2.06, N 2.26, O 2.33, O 2.60, O 2.66, Al 2.83", "cell's_moment_μB": 0, "highest_filled_level": {"over_the_film's_valence_edge_eV": 1.39, "share_on_the_guest": 0.28}, "lowest_empty_level": {"over_the_film's_valence_edge_eV": 3.23, "share_on_the_guest": 0.3}, "atoms_within_3.6_Å_of_the_guest_xyz": "O 0.91 -0.21 1.77; N -1.44 1.42 0.40; N 1.87 -0.51 -1.16; O 0.99 2.03 -0.58; O -0.42 0.28 -2.55; O -0.86 -1.96 1.58; Al -1.93 -2.07 -0.17; Al 2.52 1.17 -0.91; Al 0.90 -2.26 1.86; Al -0.85 2.91 -0.58; Al 1.18 -0.65 -2.82; Al 2.20 0.92 2.22; Al -1.77 1.80 2.20; Al -2.27 -0.17 -2.58; O 3.24 1.03 0.70; O 2.62 -2.05 1.19; Al 3.04 -1.77 -0.49"}, "cell 2": {"from_its_crystal_eV": 0.0, "charge_correction_in_that_eV": 1.06, "film's_bonds_changed": {"broken": {"Al–O": 8}, "made": {"Al–O": 6}}, "neighbours_Å": "O 2.01, O 2.01, N 2.12, O 2.18, O 2.32, O 2.40, O 2.44", "cell's_moment_μB": 0, "atoms_within_3.6_Å_of_the_guest_xyz": "O -1.70 0.04 1.08; O 1.19 0.17 1.62; N 0.20 -2.00 0.68; O 1.31 1.36 -1.10; O 0.81 -1.16 -1.83; O -0.71 2.27 0.32; O -1.81 -0.69 -1.47; Al 0.01 2.50 -1.30; Al 1.77 -2.15 -0.62; Al -1.53 -1.69 1.77; Al 1.18 -1.61 2.44; Al -3.18 -0.36 0.04; O -1.08 1.90 -2.47; O 3.11 -0.91 -0.72; Al 2.82 0.57 -1.68; Al -1.46 0.22 -3.01; Al 1.24 1.46 2.80; O -0.55 -1.27 3.21; Al -2.16 -2.58 -1.15"}}}, "+4": {"mean_from_its_crystal_eV": {"r²SCAN": -0.7, "r²SCAN+rVV10": -0.98, "PBEsol": -1.12}, "mean_from_the_free_atom_eV": {"r²SCAN": -7.06, "r²SCAN+rVV10": -7.67, "PBEsol": -8.18, "HSE06": -7.75, "DD-PBE0": -8.15}, "r²SCAN_lowest_sites": {"cell 1": {"from_its_crystal_eV": -0.41, "charge_correction_in_that_eV": 3.07, "film's_bonds_changed": {"broken": {"Al–O": 6, "Al–N": 2}, "made": {"Al–N": 1, "Al–O": 5}}, "neighbours_Å": "O 2.02, O 2.04, O 2.14, O 2.14, N 2.14, O 2.16, O 2.93", "guest's_Bader_charge_e": 2.69, "cell's_moment_μB": 0, "atoms_within_3.6_Å_of_the_guest_xyz": "O -0.06 -2.02 -0.05; O -0.96 1.01 -1.48; O -1.28 1.13 1.29; O 0.96 -0.31 1.88; N 1.81 -0.52 -1.01; O 1.30 1.70 0.32; Al 1.78 -2.18 -0.30; O -2.32 -1.32 1.19; Al 2.70 1.04 -0.59; Al 1.50 1.29 2.37; Al -1.29 -2.70 0.99; Al -2.11 0.06 2.35; O -2.24 -1.24 -1.89; Al -2.93 0.43 -1.55; Al 1.15 -1.97 2.52; Al -0.29 1.16 -3.24; O -0.70 3.49 0.23; Al -1.11 2.81 1.90; Al 1.18 3.35 -0.46"}, "cell 2": {"from_its_crystal_eV": -0.98, "charge_correction_in_that_eV": 3.19, "film's_bonds_changed": {"broken": {"Al–O": 6, "Al–N": 1}, "made": {"Al–O": 6}}, "neighbours_Å": "O 1.96, O 2.06, N 2.10, O 2.16, O 2.20, O 2.37", "guest's_Bader_charge_e": 2.67, "cell's_moment_μB": 0, "atoms_within_3.6_Å_of_the_guest_xyz": "O -1.66 0.01 1.04; O 1.37 0.09 1.53; N 0.42 -2.04 0.22; O 1.25 1.13 -1.35; O -0.87 2.01 -0.10; O -1.60 -0.62 -1.64; Al 0.04 2.39 -1.53; Al 1.24 -1.72 1.93; Al -3.03 -0.32 -0.19; Al 1.72 -2.26 -1.15; Al -1.95 -1.51 2.10; O -0.34 -1.31 2.94; O 0.72 -1.88 -2.59; O 2.99 -0.97 -0.99; Al 1.41 1.48 2.64; Al 2.88 0.55 -1.90; Al -1.25 0.22 -3.29; N -2.80 -2.09 0.43; Al -2.01 -2.60 -1.30; O -0.89 1.94 -2.90"}}}}, "charges_with_no_value": {"+3": "In r²SCAN an electron lies in the film, away from the guest, in most or all of the cells."}, "doubts": ["Some of these results are doubtful; see the notes after them."], "notes_on_the_results": {"doubts": ["At charge 0 in cell 2, in r²SCAN, r²SCAN+rVV10, PBEsol, HSE06 and DD-PBE0, an electron lies in the film, away from the guest.", "At charge +2 in cell 2, in r²SCAN, r²SCAN+rVV10, PBEsol, HSE06 and DD-PBE0, an electron lies in the film, away from the guest."]}, "run_times": ["the guest's starting places, by geometry alone, 2 runs: 6 to 7 s each on 4 vCPUs (AMD EPYC 9755).", "relaxations with a learned potential, and not DFT, 20 runs (113 atoms): 4 to 21 s each on one shared H100.", "relaxations at each charge, in r²SCAN at the searches' cutoff, in our DFT code, 2 runs (113 atoms): 137 to 147 s each on one H100.", "single points in r²SCAN, then r²SCAN+rVV10, then PBEsol, with the search for lower states, in our DFT code, 12 runs (112 to 113 atoms): 37 to 473 s each on 8 vCPUs (AMD EPYC, AMD EPYC 9755).", "single points in HSE06, then DD-PBE0, with the search for lower states, in our DFT code, 2 runs (112 atoms): 12 to 13 s each on one H200.", "relaxations at each charge, in r²SCAN at the searches' cutoff, in our DFT code, 2 runs (113 atoms): 531 to 804 s each on 4 vCPUs (AMD EPYC 9755).", "single points in HSE06, then DD-PBE0, with the search for lower states, in our DFT code, 10 runs (113 atoms): 15 to 36 s each on one H100.", "relaxations of the film with the guest taken out, in r²SCAN at the searches' cutoff, in our DFT code, 2 runs (112 atoms): 519 to 623 s each on 4 vCPUs (AMD EPYC 9755).", "single points in r²SCAN, with the search for lower states, in our DFT code, 2 runs (112 atoms): 155 to 182 s each on 8 vCPUs (AMD EPYC 9755).", "the free atom in r²SCAN, in our DFT code (1 atoms): 132 s on 8 vCPUs (AMD EPYC).", "the free atom in r²SCAN+rVV10, in our DFT code (1 atoms): 177 s on 8 vCPUs (AMD EPYC).", "the free atom in PBEsol, in our DFT code (1 atoms): 54 s on 8 vCPUs (AMD EPYC).", "the free atom in HSE06, in our DFT code (1 atoms): 108 s on 8 vCPUs (AMD EPYC).", "the free atom in DD-PBE0, in our DFT code (1 atoms): 446 s on 8 vCPUs (AMD EPYC 9755).", "the guest's own crystal, relaxed in r²SCAN, in our DFT code (2 atoms): 23 s on 8 vCPUs (AMD EPYC).", "the guest's own crystal, relaxed in r²SCAN+rVV10, in our DFT code (2 atoms): 26 s on 8 vCPUs (AMD EPYC).", "the guest's own crystal, relaxed in PBEsol, in our DFT code (2 atoms): 13 s on 8 vCPUs (AMD EPYC)."]}